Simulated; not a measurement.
{"formula": "Cs3NaMg2Pb2", "space_group": "Pm", "property": "band gap", "method": {"name": "HSE06, without phonons or spin–orbit coupling, but for the values that name the coupling", "program": "dft", "known_error": "In our tests on 27 semiconductors to which it gave under 1 eV, HSE06 missed the measured gap by 0.2 eV on average."}, "notes": ["The change that spin–orbit coupling makes to the gap is from HSE06 made self-consistent with it.", "The gap with the coupling is the one to compare with measurement.", "In our tests on 16 gaps under 4 eV, HSE06 with the coupling was 0.2 eV narrower than measured on average, and it can be 1 eV narrower in an ionic crystal.", "Coordinates of k are in the reciprocal axes of the conventional cell.", "The remaining notes are on the crystal's structure and ground state.", "The ground state's two gaps alone don't show whether spin–orbit coupling has inverted the bands."], "caution": "Some of these results are doubtful; see the notes after them.", "values": {"band_gap_eV": 0.22, "gap_type": "indirect", "valence_top_at": "zone-boundary point k = (0.5, 0, −0.5)", "conduction_bottom_at": "Γ", "least_direct_gap_eV": 0.54, "least_direct_gap_at": "Γ", "band_gap_with_spin_orbit_eV": 0.08, "least_direct_gap_with_spin_orbit_eV": 0.34}, "structure": {"cell": {"a": 7.712, "b": 6.623, "c": 7.384, "beta": 101.83}, "sites": [["Cs", "1a", 0, 0, 0], ["Cs", "1a", 0.3499, 0, 0.6736], ["Cs", "1b", 0.0751, 0.5, 0.4078], ["Na", "1b", 0.662, 0.5, 0.6955], ["Mg", "2c", 0.5614, 0.2474, 0.2196], ["Pb", "1a", 0.7943, 0, 0.4751], ["Pb", "1b", 0.3478, 0.5, 0.956]], "relaxed_in": "r²SCAN", "starting_structure": "a calculated one from the Open Quantum Materials Database"}, "ground_state": {"method": "r²SCAN", "program": "dft", "energy_above_hull_meV_per_atom": 46, "band_gap_eV": 0.24, "band_gap_with_spin_orbit_eV": 0.08, "magnetic_order": "none"}, "notes_on_the_results": {"notes": ["In so narrow a gap the coupling may have inverted the bands, which this calculation doesn't check."]}, "run_times": {"this_property": ["HSE06 single point with band energies, 6 runs (8 atoms): from 20 s (12 k-points, bands at 8 k-points) to 41 s (3×3×3 k-mesh, bands at 9 k-points) on 16 vCPUs (Intel Xeon), summing to 3.0 min.", "HSE06+SOC single point with band energies, 3 runs (8 atoms, 3×3×3 k-mesh): from 2.2 min to 4.8 min (both of those: bands at 7 k-points) on 16 vCPUs, summing to 10 min.", "Together these used 3.6 vCPU-hours."]}}